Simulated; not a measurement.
{"formula": "Ba2IrO6", "space_group": "P6_3mc", "property": "a calculation that gave no result", "of": {"calculation": "the phonons' Boltzmann equation", "settings": {"functional": "r2SCAN", "temperature": 300, "grain": 100}}, "method": {"name": "the phonons' Boltzmann equation, for the crystal as relaxed in r²SCAN", "program": "dft"}, "notes": ["The remaining notes are on the crystal's structure and ground state.", "Without a U, r²SCAN can turn an insulating oxide or halide with moments into a metal.", "The magnetic orders were compared without spin–orbit coupling, which is strong on Ir, and can change which is lowest.", "r²SCAN can give a metal moments that are too large, or that the real one lacks, and can choose the wrong order."], "caution": "The crystal's structure or ground state is in some doubt; see the notes after the results.", "structure": {"cell": {"a": 5.732, "c": 9.283}, "sites": [["Ba", "2a", 0, 0, 0], ["Ba", "2b", "1/3", "2/3", 0.2349], ["Ir", "2b", "1/3", "2/3", 0.8495], ["O", "6c", 0.1762, 0.8238, 0.7397], ["O", "6c", 0.4856, 0.5144, 0.9686]], "relaxed_in": "r²SCAN", "starting_structure": "a calculated one from the Alexandria database"}, "ground_state": {"method": "r²SCAN", "program": "dft", "energy_above_hull_meV_per_atom": 73, "magnetic_order": "ferromagnetic"}, "notes_on_the_results": {"notes": ["The conductivity isn't settled, since in 1 of the first 2 pairs of displaced supercells the electrons settled with other magnetic moments than the crystal's at rest. The supercells have other k-points and another smearing than the ground state, which can change a metal's moments too.", "The remaining notes are on the crystal's structure and ground state.", "The Ir ions lie on a symmetry axis and, by a rough count from the net moment, may have their d level partly filled. Uniform strains that split it led to no clearly lower state, but no run started from a Jahn–Teller distortion that alternates from ion to ion. So r²SCAN could have missed a gap that needs such a distortion, or an order of the orbitals or charges.", "Spin–orbit coupling takes the ground state's density of states at the Fermi level from 0.38 to 0.60 per eV per atom. So large a change may come from a sharp peak, and is then unreliable."]}, "run_times": {"this_calculation": ["Drawing of randomly displaced supercells: 2 s on 4 vCPUs (Intel Xeon).", "r²SCAN single point, 4 runs (spin-polarised): from 81 s to 2.8 min (both of those: 54 atoms, 3×3×3 k-mesh) on 16 vCPUs (AMD EPYC), summing to 8.4 min.", "Together these used 2.3 vCPU-hours."]}}